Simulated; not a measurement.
{"formula": "Rb2TeI6", "space_group": "P4/mnc", "property": "surface energy and band edges", "of": {"face": "(1 0 1)", "termination": "I, with RbI at 0.42 Å beneath it as cut"}, "method": {"name": "r²SCAN+rVV10 on a slab, with HSE06 for the band edges that are marked so", "program": "dft", "known_error": "In our tests on ten faces, ionisation energies were on average 0.4 eV off in HSE06 and 0.8 in r²SCAN, and up to 1.1 and 1.7 too low (MgO), and seven faces' affinities 0.3 and 0.4 eV off on average, and up to 0.9 and 1.2; the surface energy is untested."}, "notes": ["The cut breaks 6.9 Rb–I (3.77 to 3.97 Å) bonds per nm², for the two new faces together.", "The slab is bare and stoichiometric. A learned potential (PET-OMat) chose its cut and starting positions, from which r²SCAN+rVV10 relaxed it, with its middle held. A reconstruction may have been missed.", "The remaining notes are on the crystal's structure and ground state.", "The gap of a halide in r²SCAN+rVV10 is typically 25 to 35% too narrow, by our tests.", "With spin–orbit coupling a gap in r²SCAN+rVV10 is usually too narrow, so it needn't be nearer the real one than the gap without."], "caution": "The crystal's structure or ground state is in some doubt; see the notes after the results.", "values": {"surface_energy_J_per_m2": 0.14, "ionisation_energy_eV": 5.87, "electron_affinity_eV": 4.23, "ionisation_energy_hse06_eV": 6.07, "electron_affinity_hse06_eV": 4.1, "gap_at_face_eV": 1.63, "tensile_surface_stress_averaged_over_directions_N_per_m": 0.0, "outer_atoms_move_out_from_slab_middle_A": {"I": -0.06}}, "structure": {"cell": {"a": 7.939, "c": 12.162}, "sites": [["Rb", "4d", 0, 0.5, 0.25], ["Te", "2a", 0, 0, 0], ["I", "4e", 0, 0, 0.2432], ["I", "8h", 0.2051, 0.3095, 0]], "relaxed_in": "r²SCAN+rVV10", "starting_structure": "a calculated one from the Materials Project", "slab": {"atoms": 54, "thickness_A": 19.9, "surface_cell": {"a": 7.94, "b": 14.52, "gamma": 90.0}}}, "ground_state": {"method": "r²SCAN+rVV10", "program": "dft", "energy_above_hull_meV_per_atom": 0, "magnetic_order": "none"}, "notes_on_the_results": {"notes": ["The values leave out spin–orbit coupling, which takes the crystal's gap from 1.63 to 1.44 eV, and can move both band edges.", "The remaining notes are on the crystal's structure and ground state.", "The ground state's band edges weren't searched for again with spin–orbit coupling, so its gap with that may be too wide."]}, "run_times": {"this_property": ["The learned potential PET-OMat, first guess at the structure, which DFT may not use (18 atoms): 14 s on 4 vCPUs (Intel Xeon).", "The learned potential PET-OMat, screening and relaxations of candidate slabs, 3 runs (at most 128 atoms): from 71 s (1 face) to 9.3 min (12 faces) on 16 vCPUs, summing to 13 min.", "r²SCAN+rVV10 relaxation in a fixed cell, 6 runs (cell with vacuum): from 33 s (36 atoms, 6 k-points, 5 steps) to 97 s (90 atoms, 2 k-points, 8 steps) on 16 vCPUs (AMD EPYC), summing to 6.2 min.", "r²SCAN+rVV10 single point, 7 runs (cell with vacuum): from 22 s (54 atoms, 2 k-points) to 81 s (90 atoms, 4 k-points) on 16 vCPUs (AMD EPYC), summing to 5.0 min.", "r²SCAN+rVV10 single point, 5 runs: from 20 s (18 atoms, 24 k-points) to 32 s (36 atoms, 2 k-points, cell with vacuum) on 4 vCPUs (AMD EPYC), summing to 2.1 min.", "r²SCAN+rVV10 single point with band energies, 3 runs (cell with vacuum): from 98 s (54 atoms, 6 k-points, bands at 14 k-points) to 5.1 min (90 atoms, 4 k-points, bands at 12 k-points) on 16 vCPUs (AMD EPYC), summing to 9.7 min.", "r²SCAN+rVV10 single point with band energies, 2 runs (18 atoms, bands at 1 k-point): 10 s (8 k-points) and 11 s (18 k-points) on 4 vCPUs (AMD EPYC).", "HSE06 single point with band energies (18 atoms, 18 k-points, bands at 3 k-points): 21 s on 32 vCPUs (AMD EPYC).", "HSE06 single point, 3 runs (2 k-points, cell with vacuum): from 61 s (36 atoms) to 4.0 min (54 atoms) on 16 vCPUs, summing to 6.3 min.", "Together these used 11 vCPU-hours.", "These runs were for 3 cuts of its faces together."]}}